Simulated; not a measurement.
{"formula": "RbAuH2F8", "space_group": "C2/m", "property": "relaxed structure and formation energy", "method": {"name": "r²SCAN+rVV10", "program": "our DFT code", "known_error": "On layered crystals in our tests, it missed measured formation enthalpies by 0.08 eV per atom and volumes by 1.9% on average; but in 131 F-rich crystals, r²SCAN+rVV10, mostly without a U, made every volume smaller than the measured one, by 6% on average. Its competing phases and elements may have used any of our builds. Put on one zero, their energies agreed within 0.13 meV per atom in nine of ten, but about one magnetic run in fifty ended in another state."}, "notes": ["The values with spin–orbit coupling rest on a further run, with no atom moved. All the others leave it out. In our tests on six compounds, our DFT code and VASP differed by 0.01 eV per atom on average in the coupling's effect on the formation energy.", "The hull is built from a list of measured and predicted phases of these elements, in the same method. Most of those were relaxed by a learned potential and then loosely by DFT, which in a few left the potential's cell as it was.", "In our tests the cohesive energies of 22 transition metals missed by 0.4 eV per atom on average, and a compound carries its elements' errors in proportion.", "A label such as F1 counts that element's sites, in the structure's order.", "The formation energy is relative to bcc Rb, fcc Au, H₂ molecules and F₂ molecules.", "Our list of phases has no other structure of this formula, so none was compared.", "In our tests on compounds of Rh, Ir, Pd, Pt or Au with oxygen or a halogen, the gap in r²SCAN+rVV10 was typically 30 to 50% narrower than HSE06's, which may itself be too wide."], "structure": {"cell": {"a": 8.299, "b": 5.398, "c": 7.826, "beta": 102.18}, "sites": [["Rb", "2a", 0, 0, 0], ["Au", "2c", 0, 0, 0.5], ["H", "4i", 0.3123, 0, 0.7596], ["F", "4i", 0.2355, 0, 0.5436], ["F", "4i", 0.3262, 0, 0.8832], ["F", "8j", 0.0143, 0.2431, 0.6795]], "relaxed_in": "r²SCAN+rVV10", "before_relaxation": {"source": "a calculated one from the Alexandria database", "space_group": "P-1", "cell": {"a": 4.946, "b": 5.104, "c": 8.059, "alpha": 80.67, "beta": 85.91, "gamma": 77.6}, "sites": [["Rb", "1a", 0, 0, 0], ["Au", "1b", 0, 0, 0.5], ["H", "2i", 0.2663, 0.3657, 0.2447], ["F", "2i", 0.2121, 0.2865, 0.4472], ["F", "2i", 0.2383, 0.823, 0.686], ["F", "2i", 0.2397, 0.8107, 0.3349], ["F", "2i", 0.2685, 0.3981, 0.1231]]}}, "values": {"formation_energy_eV_per_atom": -1.679, "energy_above_hull_meV_per_atom": 38, "cohesive_energy_eV_per_atom": 3.05, "band_gap_eV": 2.7, "gap_is_direct": true, "least_direct_gap_eV": 2.7, "density_g_per_cm3": 4.23, "volume_Å3_per_atom": 14.28, "magnetic_order": "none", "formation_energy_with_spin_orbit_eV_per_atom": -1.701, "band_gap_with_spin_orbit_eV": 2.7, "least_direct_gap_with_spin_orbit_eV": 2.7, "dimensions_of_bonding": 3, "is_polar": false, "nearest_neighbours_Å": {"H–F": 0.95, "Au–F": 1.91, "Rb–F": 2.86}, "neighbours": {"Rb": "10 F (4 at 2.86, 2 at 3.03 and 4 at 3.11 Å)", "Au": "6 F at 1.91 Å [AuF₆ octahedron, angles 87 to 93°]", "H": "1 F at 0.95 Å, facing 1 F at 1.68 Å (F–H···F 165°)", "F1": "1 H at 1.68 Å (bonded to another atom) and 1 Au at 1.91 Å", "F2": "1 H at 0.95 Å and 3 Rb (1 at 3.03 and 2 at 3.11 Å)", "F3": "1 Au at 1.91 Å and 1 Rb at 2.86 Å"}, "shortest_distances_of_other_pairs_Å": {"Rb–Au": 3.91}, "lowest_mixture_of_other_formulas": [{"formula": "RbAuF6", "space_group": "R-3", "share_of_atoms": 0.667, "formation_energy_eV_per_atom": -1.736, "structure_is_from": "our own calculations"}, {"formula": "HF", "space_group": "Cmc2_1", "share_of_atoms": 0.333, "formation_energy_eV_per_atom": -1.678, "structure_is_from": "our own calculations"}], "energy_above_that_mixture_meV_per_atom": 38}, "notes_on_the_results": {"notes": ["DFT reaches this structure both by itself and after a learned potential has taken the relaxation's first steps. No distortion of lower symmetry was looked for, except any that an order of spins or orbitals brings, so the crystal may be unstable against one.", "The crystal's relaxation began in space group P-1 with 12 atoms in the primitive cell, and ended within 0.03 Å of the higher symmetry of space group C2/m.", "The crystal's strongest bonds, judged by their lengths, formed layers before its relaxation, and now form a three-dimensional network. A bond that joins them, Rb–F, has shortened from 3.90 to 3.11 Å.", "No moments survive from a start with parallel spins.", "The band gap is direct, at the zone-boundary point k = (1, 0, 0). The valence bands are as high at the zone-boundary point k = (1, 0, −0.5), to within 0.01 eV. Here k is in the reciprocal axes of the conventional cell."]}, "run_times": {"relaxation_and_ground_state": ["The learned potential PET-MAD, first guess at the structure, which DFT may not use (12 atoms): 15 s on 4 vCPUs (Intel Xeon).", "Our DFT code, r²SCAN+rVV10 single point, 2 runs (12 atoms, 60 k-points, spin-polarised): 8 to 9 s each on 16 vCPUs (Intel Xeon).", "Our DFT code, r²SCAN+rVV10 single point (12 atoms, 32 k-points): 9 s on 4 vCPUs (Intel Xeon).", "Our DFT code, r²SCAN+rVV10 relaxation, 4 runs (12 atoms): from 7 s (40 k-points, 2 steps) to 18 s (60 k-points, 8 steps) on 16 vCPUs (Intel Xeon), summing to 49 s.", "Our DFT code, r²SCAN+rVV10 single point with band energies, 3 runs (12 atoms, 60 k-points): from 10 s (bands at 45 k-points) to 16 s (bands at 229 k-points) on 16 vCPUs (Intel Xeon), summing to 37 s.", "Our DFT code, r²SCAN+rVV10+SOC single point with band energies (12 atoms, 32 k-points, bands at 14 k-points): 9 s on 16 vCPUs (Intel Xeon).", "Together these used 31 vCPU-minutes."]}}